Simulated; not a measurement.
{"formula": "Zr5BN4", "space_group": "I4/m", "property": "surface energy and work function", "of": {"face": "(1 0 0)", "termination": "half a plane of ZrB, with ZrN at 0.74 Å beneath it as cut"}, "method": {"name": "r²SCAN on a slab", "program": "dft", "known_error": "In our r²SCAN tests, work functions were 0.2 eV too low on average and up to 0.7 (37 faces of 16 crystals), and five elements' mean surface energies within 21% of measurement; compounds' are untested."}, "notes": ["The surface stress is rough: in our test on one face of a metal, it went from 0.8 to 1.9 N/m with the mesh and the thickness.", "The cut leaves half of one plane on each side, and a face that ends in a whole plane can have very different values.", "The cut breaks 41.1 Zr–Zr (3.27 to 3.30 Å), 17.6 Zr–N (2.30 to 2.34 Å) and 5.9 Zr–B (2.33 Å) bonds per nm², for the two new faces together.", "The slab is bare and stoichiometric. A learned potential (PET-OMat) chose its cut and starting positions, from which r²SCAN relaxed it. A reconstruction may have been missed, and no other thickness was tried."], "structure": {"cell": {"a": 7.36, "c": 4.629}, "sites": [["Zr", "2a", 0, 0, 0], ["Zr", "8h", 0.1989, 0.4009, 0], ["B", "2b", 0, 0, 0.5], ["N", "8h", 0.1024, 0.6983, 0]], "relaxed_in": "r²SCAN", "starting_structure": "a calculated one from the Alexandria database", "slab": {"atoms": 60, "thickness_A": 11.0, "surface_cell": {"a": 4.63, "b": 14.72, "gamma": 90.0}}}, "values": {"surface_energy_J_per_m2": 2.12, "work_function_eV": 2.93, "tensile_surface_stress_averaged_over_directions_N_per_m": 1.7, "outer_atoms_move_out_from_slab_middle_A": {"Zr": -0.13, "B": 0.03}}, "ground_state": {"method": "r²SCAN", "program": "dft", "energy_above_hull_meV_per_atom": 20, "magnetic_order": "none"}, "notes_on_the_results": {"notes": ["Another cut of this face gives 2.03 J/m², as the mean of its two sides.", "Another cut of this face gives 2.1 J/m², as the mean of its two sides."]}, "run_times": {"this_property": ["The learned potential PET-OMat, first guess at the structure, which DFT may not use (10 atoms): 9 s on 4 vCPUs (Intel Xeon).", "The learned potential PET-OMat, screening and relaxations of candidate slabs, 4 runs (at most 112 atoms): from 29 s (1 face) to 3.2 min (14 faces) on 16 vCPUs, summing to 5.0 min.", "r²SCAN relaxation in a fixed cell, 5 runs (cell with vacuum): from 25 s (30 atoms, 64 k-points, 6 steps) to 83 s (60 atoms, 24 k-points, 6 steps) on 16 vCPUs (AMD EPYC), summing to 4.8 min.", "r²SCAN single point, 5 runs: from 29 s (30 atoms, 144 k-points, cell with vacuum) to 99 s (60 atoms, 48 k-points, cell with vacuum) on 16 vCPUs (AMD EPYC), summing to 5.2 min.", "r²SCAN single point, 3 runs (10 atoms): from 62 s (1,680 k-points) to 2.0 min (1,872 k-points) on 4 vCPUs (Intel Xeon), summing to 5.0 min.", "r²SCAN single point (30 atoms, 96 k-points, cell with vacuum): 4 s on one H100 GPU.", "Together these used 4.3 vCPU-hours and 4 s of an H100.", "These runs were for 5 cuts of its faces together."]}}